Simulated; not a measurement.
{"formula": "BaLaAgSeS2", "space_group": "Cmcm", "property": "band gap", "method": {"name": "HSE06, without phonons or spin–orbit coupling, but for the values that name the coupling", "program": "dft", "known_error": "In our tests on 80 compounds of Cu or Ag, HSE06 missed the measured gap by 0.35 eV on average, and was usually too narrow."}, "notes": ["Coordinates of k are in the reciprocal axes of the conventional cell."], "values": {"band_gap_eV": 2.53, "gap_type": "indirect", "valence_top_at": "Γ", "conduction_bottom_at": "zone-boundary point k = (0, 1, 0)", "least_direct_gap_eV": 2.71, "least_direct_gap_at": "zone-boundary point k = (0, 1, 0)", "band_gap_with_spin_orbit_eV": 2.49}, "structure": {"cell": {"a": 4.264, "b": 13.93, "c": 11.003}, "sites": [["Ag", "4c", 0, 0.4732, 0.25], ["Ba", "4c", 0, 0.759, 0.25], ["La", "4a", 0, 0, 0], ["Se", "4c", 0, 0.0873, 0.25], ["S", "8f", 0, 0.3659, 0.0652]], "relaxed_in": "r²SCAN+rVV10", "starting_structure": "a calculated one from the Open Quantum Materials Database"}, "ground_state": {"method": "r²SCAN+rVV10", "program": "dft", "energy_above_hull_meV_per_atom": 22, "band_gap_eV": 2.05, "magnetic_order": "none"}, "notes_on_the_results": {"notes": ["The gap with spin–orbit coupling is HSE06's, less the 0.04 eV that the coupling takes from the gap in r²SCAN on this structure."]}, "run_times": {"this_property": ["HSE06 single point with band energies (12 atoms, 48 k-points, bands at 1 k-point): 37 s on 16 vCPUs (AMD EPYC).", "r²SCAN single point, 2 runs (12 atoms): 13 s (40 k-points) and 13 s (144 k-points) on 4 vCPUs (AMD EPYC).", "r²SCAN single point with band energies, 2 runs (12 atoms, 40 k-points): 13 s (bands at 8 k-points) and 21 s (bands at 52 k-points) on 4 vCPUs (AMD EPYC).", "r²SCAN+SOC single point with band energies (12 atoms, 40 k-points, with a search for the band edges over many further k-points): 25 s on 16 vCPUs (AMD EPYC).", "Together these used 21 vCPU-minutes.", "Of these, the runs added for a study of the band edges with spin–orbit coupling (methods run: r²SCAN, r²SCAN+SOC) used 11 vCPU-minutes.", "A calculation may also rest on runs that weren't added for it."]}}